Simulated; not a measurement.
{"formula": "Hf3Zr3CuSb2", "space_group": "P-62m", "property": "plasma frequency and Fermi velocity", "method": {"name": "r²SCAN", "program": "The DFT code and BoltzTraP2 26.3.1", "known_error": "In our tests on 28 metals, its plasma frequencies missed the measured ones by 13% in the median and were mostly too high, most of all in the magnets Fe and FeSn, at 1.7 and 2.6 times the measured."}, "notes": ["BoltzTraP2 interpolated the bands from 247 irreducible k-points. The sums over the Fermi surface are at 300 K, without spin–orbit coupling. The plasma frequency is Drude's, unscreened. All electrons are taken to have one mean free path λ, which isn't calculated. Correlations that make electrons heavier are left out."], "values": {"plasma_frequency_eV": 2.96, "rms_fermi_velocity_1e5_m_per_s": 3.36, "resistivity_times_mean_free_path_1e-16_ohm_m2": 19.3, "lowest_plasma_frequency_eV": 1.48, "highest_plasma_frequency_eV": 4.68, "resistivity_times_mean_free_path_along_best_axis_1e-16_ohm_m2": 7.88, "resistivity_times_mean_free_path_along_worst_axis_1e-16_ohm_m2": 70.3}, "structure": {"cell": {"a": 7.658, "c": 3.752}, "sites": [["Hf", "3f", 0.2391, 0, 0], ["Zr", "3g", 0.5974, 0, 0.5], ["Cu", "1b", 0, 0, 0.5], ["Sb", "2c", "1/3", "2/3", 0]], "relaxed_in": "r²SCAN", "starting_structure": "a calculated one from the Open Quantum Materials Database"}, "ground_state": {"method": "r²SCAN", "program": "dft", "energy_above_hull_meV_per_atom": 0, "magnetic_order": "none"}, "notes_on_the_results": {"notes": ["The plasma frequency is 1.48 eV in the ab plane and 4.68 along c, with a root mean square of 2.96. On their own k-mesh, these sums have 0.63 states per eV and atom at the Fermi level.", "The resistivity times λ is 70.3 × 10⁻¹⁶ Ω m² in the ab plane and 7.88 along c, with a harmonic mean of 19.3."]}, "run_times": {"this_property": ["r²SCAN single point with band energies (9 atoms, 275 k-points, bands at 49 k-points): 23 s on 4 vCPUs (AMD EPYC).", "r²SCAN single point with band energies, 4 runs (9 atoms, 275 k-points): from 13 s (bands at 120 k-points) to 33 s (bands at 320 k-points) on 16 vCPUs (AMD EPYC), summing to 97 s.", "BoltzTraP2, band interpolation and Boltzmann transport, 3 runs (9 atoms, 7 bands): from 3 s (49 irreducible k-points) to 3 s (247 irreducible k-points) on 4 vCPUs (AMD EPYC), summing to 9 s.", "Together these used 28 vCPU-minutes."]}}